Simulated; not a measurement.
{"formula": "C10H19N2O5P", "space_group": "P-1", "property": "electric field gradients and quadrupole couplings", "method": {"name": "r²SCAN+rVV10", "program": "dft", "known_error": "In our tests on 74 crystals, 83 quadrupole couplings of various elements lay typically 10% from the measured ones, and within 25% four times in five, though small ones can be far off."}, "notes": ["The gradients are for atoms at rest. Vzz is the tensor's principal value of largest size. A coupling is the size of eQVzz/h, for the isotope's tabulated quadrupole moment Q (Stone, IAEA, INDC(NDS)-0833, 2021). A site's number counts its element's sites in the structure's order.", "Our tests had no ²H, and no ¹⁴N in a molecule. Where water or a CH₃, NH₃ or NH₄ group turns, a measured coupling is an average, and can be far smaller.", "The remaining notes are on the crystal's structure and ground state.", "In a crystal of molecules, the gap in r²SCAN+rVV10 was typically 35 to 45% narrower than by G₀W₀ in our tests."], "caution": "The crystal's structure or ground state is in some doubt; see the notes after the results.", "values": {"sites": {"C1": {"Vzz_1e21_V_per_m2": 3.53, "asymmetry": 0.14}, "C2": {"Vzz_1e21_V_per_m2": 1.82, "asymmetry": 0.56}, "C3": {"Vzz_1e21_V_per_m2": 1.9, "asymmetry": 0.3}, "C4": {"Vzz_1e21_V_per_m2": -2.27, "asymmetry": 0.75}, "C5": {"Vzz_1e21_V_per_m2": 5.56, "asymmetry": 0.27}, "C6": {"Vzz_1e21_V_per_m2": 3.38, "asymmetry": 0.32}, "C7": {"Vzz_1e21_V_per_m2": 1.8, "asymmetry": 0.09}, "C8": {"Vzz_1e21_V_per_m2": 1.8, "asymmetry": 0.19}, "C9": {"Vzz_1e21_V_per_m2": 1.82, "asymmetry": 0.24}, "C10": {"Vzz_1e21_V_per_m2": 1.84, "asymmetry": 0.15}, "H1": {"Vzz_1e21_V_per_m2": 2.58, "asymmetry": 0.05, "isotope": "2H", "quadrupole_coupling_size_MHz": 0.179, "highest_NQR_line_MHz": 0.136}, "H2": {"Vzz_1e21_V_per_m2": 2.45, "asymmetry": 0.12, "isotope": "2H", "quadrupole_coupling_size_MHz": 0.169, "highest_NQR_line_MHz": 0.132}, "H3": {"Vzz_1e21_V_per_m2": 2.82, "asymmetry": 0.09, "isotope": "2H", "quadrupole_coupling_size_MHz": 0.195, "highest_NQR_line_MHz": 0.15}, "H4": {"Vzz_1e21_V_per_m2": 2.79, "asymmetry": 0.08, "isotope": "2H", "quadrupole_coupling_size_MHz": 0.193, "highest_NQR_line_MHz": 0.149}, "H5": {"Vzz_1e21_V_per_m2": 2.58, "asymmetry": 0.25, "isotope": "2H", "quadrupole_coupling_size_MHz": 0.179, "highest_NQR_line_MHz": 0.145}, "H6": {"Vzz_1e21_V_per_m2": 2.75, "asymmetry": 0.05, "isotope": "2H", "quadrupole_coupling_size_MHz": 0.19, "highest_NQR_line_MHz": 0.145}, "H7": {"Vzz_1e21_V_per_m2": 2.62, "asymmetry": 0.06, "isotope": "2H", "quadrupole_coupling_size_MHz": 0.181, "highest_NQR_line_MHz": 0.138}, "H8": {"Vzz_1e21_V_per_m2": 2.43, "asymmetry": 0.24, "isotope": "2H", "quadrupole_coupling_size_MHz": 0.168, "highest_NQR_line_MHz": 0.136}, "H9": {"Vzz_1e21_V_per_m2": 2.89, "asymmetry": 0.08, "isotope": "2H", "quadrupole_coupling_size_MHz": 0.2, "highest_NQR_line_MHz": 0.154}, "H10": {"Vzz_1e21_V_per_m2": 2.87, "asymmetry": 0.07, "isotope": "2H", "quadrupole_coupling_size_MHz": 0.198, "highest_NQR_line_MHz": 0.152}, "H11": {"Vzz_1e21_V_per_m2": 2.91, "asymmetry": 0.07, "isotope": "2H", "quadrupole_coupling_size_MHz": 0.201, "highest_NQR_line_MHz": 0.154}, "H12": {"Vzz_1e21_V_per_m2": 2.95, "asymmetry": 0.06, "isotope": "2H", "quadrupole_coupling_size_MHz": 0.204, "highest_NQR_line_MHz": 0.156}, "H13": {"Vzz_1e21_V_per_m2": 2.93, "asymmetry": 0.07, "isotope": "2H", "quadrupole_coupling_size_MHz": 0.203, "highest_NQR_line_MHz": 0.155}, "H14": {"Vzz_1e21_V_per_m2": 2.88, "asymmetry": 0.08, "isotope": "2H", "quadrupole_coupling_size_MHz": 0.199, "highest_NQR_line_MHz": 0.153}, "H15": {"Vzz_1e21_V_per_m2": 2.65, "asymmetry": 0.08, "isotope": "2H", "quadrupole_coupling_size_MHz": 0.183, "highest_NQR_line_MHz": 0.141}, "H16": {"Vzz_1e21_V_per_m2": 2.96, "asymmetry": 0.06, "isotope": "2H", "quadrupole_coupling_size_MHz": 0.204, "highest_NQR_line_MHz": 0.157}, "H17": {"Vzz_1e21_V_per_m2": 2.83, "asymmetry": 0.03, "isotope": "2H", "quadrupole_coupling_size_MHz": 0.196, "highest_NQR_line_MHz": 0.148}, "H18": {"Vzz_1e21_V_per_m2": 2.91, "asymmetry": 0.07, "isotope": "2H", "quadrupole_coupling_size_MHz": 0.201, "highest_NQR_line_MHz": 0.154}, "H19": {"Vzz_1e21_V_per_m2": 2.36, "asymmetry": 0.15, "isotope": "2H", "quadrupole_coupling_size_MHz": 0.163, "highest_NQR_line_MHz": 0.128}, "P": {"Vzz_1e21_V_per_m2": -3.19, "asymmetry": 0.62}, "O1": {"Vzz_1e21_V_per_m2": 8.48, "asymmetry": 0.33, "isotope": "17O", "quadrupole_coupling_size_MHz": 5.25, "highest_NQR_line_MHz": 1.54}, "O2": {"Vzz_1e21_V_per_m2": 11.6, "asymmetry": 0.78, "isotope": "17O", "quadrupole_coupling_size_MHz": 7.19, "highest_NQR_line_MHz": 1.97}, "O3": {"Vzz_1e21_V_per_m2": 16.0, "asymmetry": 0.75, "isotope": "17O", "quadrupole_coupling_size_MHz": 9.9, "highest_NQR_line_MHz": 2.73}, "O4": {"Vzz_1e21_V_per_m2": 8.33, "asymmetry": 0.17, "isotope": "17O", "quadrupole_coupling_size_MHz": 5.16, "highest_NQR_line_MHz": 1.54}, "O5": {"Vzz_1e21_V_per_m2": 11.5, "asymmetry": 0.78, "isotope": "17O", "quadrupole_coupling_size_MHz": 7.13, "highest_NQR_line_MHz": 1.96}, "N1": {"Vzz_1e21_V_per_m2": -7.47, "asymmetry": 0.49, "Vzz_axis": "at 86° to the line to its nearest atom, an H", "isotope": "14N", "quadrupole_coupling_size_MHz": 3.69, "highest_NQR_line_MHz": 3.22}, "N2": {"Vzz_1e21_V_per_m2": -8.02, "asymmetry": 0.48, "Vzz_axis": "at 85° to the line to its nearest atom, an H", "isotope": "14N", "quadrupole_coupling_size_MHz": 3.96, "highest_NQR_line_MHz": 3.45}}}, "structure": {"cell": {"a": 8.541, "b": 8.64, "c": 9.602, "alpha": 98.88, "beta": 103.17, "gamma": 113.9}, "sites": [["C", "2i", 0.048, 0.1902, 0.4011], ["C", "2i", 0.0802, 0.7304, 0.6228], ["C", "2i", 0.1819, 0.2699, 0.5575], ["C", "2i", 0.1864, 0.0966, 0.2304], ["C", "2i", 0.2766, 0.8865, 0.228], ["C", "2i", 0.275, 0.938, 0.0837], ["C", "2i", 0.2394, 0.7997, 0.5682], ["C", "2i", 0.2667, 0.8392, 0.7326], ["C", "2i", 0.347, 0.4438, 0.5997], ["C", "2i", 0.3655, 0.2772, 0.5952], ["H", "2i", 0.0319, 0.9514, 0.6157], ["H", "2i", 0.0089, 0.5077, 0.8696], ["H", "2i", 0.0179, 0.5904, 0.614], ["H", "2i", 0.1154, 0.2479, 0.6414], ["H", "2i", 0.1397, 0.3052, 0.2295], ["H", "2i", 0.21, 0.7464, 0.216], ["H", "2i", 0.161, 0.8381, -0.0113], ["H", "2i", 0.2617, 0.1833, 0.0532], ["H", "2i", 0.2544, 0.9067, 0.5181], ["H", "2i", 0.3011, 0.9731, 0.7896], ["H", "2i", 0.375, 0.5041, 0.5116], ["H", "2i", 0.2801, 0.7066, 0.5194], ["H", "2i", 0.385, 0.5343, 0.7072], ["H", "2i", 0.3243, 0.7722, 0.7978], ["H", "2i", 0.4128, 0.9491, 0.3083], ["H", "2i", 0.4069, 0.2317, 0.5051], ["H", "2i", 0.4003, 0.9648, 0.06], ["H", "2i", 0.4178, 0.2549, 0.6997], ["H", "2i", 0.5212, 0.6526, 0.0474], ["P", "2i", 0.2326, 0.4658, -0.0086], ["O", "2i", 0.1443, 0.443, 0.1123], ["O", "2i", 0.0993, 0.4679, 0.8492], ["O", "2i", 0.1734, 0.9644, 0.2885], ["O", "2i", 0.2884, 0.3252, 0.9465], ["O", "2i", 0.4021, 0.6539, 0.0426], ["N", "2i", 0.1343, 0.2097, 0.2841], ["N", "2i", 0.2551, 0.0984, 0.1199]], "relaxed_in": "r²SCAN+rVV10", "starting_structure": "a measured one from the Crystallography Open Database"}, "ground_state": {"method": "r²SCAN+rVV10", "program": "dft", "energy_above_hull_meV_per_atom": 175, "magnetic_order": "none"}, "notes_on_the_results": {"notes": ["By Löwdin's projections, N1's p orbital along the axis of Vzz holds 1.59 electrons, and the two across it 1.24 each on average; N2's p orbital along the axis of Vzz holds 1.61 electrons, and the two across it 1.23 each on average. These counts move charge from anions to cations, so they compare only between sites with like neighbours, and to about 0.03 electron. In our tests such counts followed large changes of a gradient, but not always those of about 10%.", "The remaining notes are on the crystal's structure and ground state.", "The crystal's relaxation moved far from the starting structure.", "Its volume ends 10% smaller than in the measured structure from which it began. The calculation leaves out thermal and zero-point expansion."]}, "run_times": {"this_property": ["r²SCAN+rVV10 single point with electric field gradients (74 atoms, 72 k-points): 41 s on 16 vCPUs (Intel Xeon).", "r²SCAN+rVV10 single point (74 atoms, 72 k-points): 37 s on 16 vCPUs (AMD EPYC).", "Together these used 21 vCPU-minutes."]}}